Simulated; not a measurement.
{"formula": "NaTbS2", "space_group": "R-3m", "property": "electric field gradients and quadrupole couplings", "method": {"name": "r²SCAN", "program": "our DFT code", "known_error": "In our tests on 74 crystals, 83 quadrupole couplings of various elements lay typically 10% from the measured ones, and within 25% four times in five, though small ones can be far off."}, "notes": ["The gradients are for atoms at rest. Vzz is the tensor's principal value of largest size. A coupling is the size of eQVzz/h, for the isotope's tabulated quadrupole moment Q (Stone, IAEA, INDC(NDS)-0833, 2021).", "Any hyperfine field from the 4f moments of Tb is left out.", "The remaining notes are on the crystal's structure and ground state.", "Tb is calculated as trivalent, with its 4f electrons held in the core, so their moment and levels are left out. Its PAW file is pslibrary's, regenerated with an added f projector that was set by agreement with VASP.", "The gap in r²SCAN is usually too narrow, but the 4f levels that are left out, above all Pr's and Tb's, can really lie inside a wide gap, and make the real one narrower still."], "caution": "The crystal's structure or ground state is in some doubt; see the notes after the results.", "structure": {"cell": {"a": 3.99, "c": 19.867}, "sites": [["Na", "3a", 0, 0, 0], ["Tb", "3b", 0, 0, 0.5], ["S", "6c", 0, 0, 0.2431]], "relaxed_in": "r²SCAN", "starting_structure": "a calculated one from the Materials Project"}, "values": {"sites": {"Na": {"Vzz_1e21_V_per_m2": -0.124, "asymmetry": 0.0, "Vzz_axis": "along c", "isotope": "23Na", "quadrupole_coupling_size_MHz": 0.311, "highest_NQR_line_MHz": 0.155}, "Tb": {"Vzz_1e21_V_per_m2": null}, "S": {"Vzz_1e21_V_per_m2": -0.023, "asymmetry": 0.0, "isotope": "33S", "quadrupole_coupling_size_MHz": 0.039, "highest_NQR_line_MHz": 0.02}}}, "ground_state": {"method": "r²SCAN", "program": "our DFT code", "energy_above_hull_meV_per_atom": 0, "magnetic_order_without_4f_moments": "none"}, "notes_on_the_results": {"notes": ["In 10²¹ V/m², Vzz comes out as +3.03 (asymmetry 0.00) at Tb. That isn't given as a value, since the 4f electrons are frozen as a round shell, which leaves out their own gradient.", "The remaining notes are on the crystal's structure and ground state.", "Learned potentials relaxed some other structures of this formula and put them higher, and DFT didn't calculate them, so one may still be lower."]}, "run_times": {"this_property": ["Our DFT code, r²SCAN single point with electric field gradients (4 atoms, 500 k-points): 4 s on 4 vCPUs (AMD EPYC)."]}}